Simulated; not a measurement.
{"series": "Core levels of the products of the adsorption of the hydrides of Ge, As, Se and Br on bare AlN(10-10)", "what_changes": "the element", "about": "These values are gathered from the members' own records, and the series may have further members that aren't given here. A pair of members is compared in the methods that have both. The methods disagree on it if two put it in opposite orders, each by more than any stated margin, and it's otherwise too close to tell if one is within that margin. Signs are counted likewise. A percentage is null where the mean size is within the margin. Agreement between methods doesn't show that they're right.", "quantities": [{"quantity": "shift of the named atom's line from the free molecule's, in eV", "methods_and_checks": ["Plane-wave PAW DFT in VASP 6.6.1, as the difference of total energies with and without a core hole, corrected on a surface for the hole's periodic images. Each functional takes the same structure, which r²SCAN+rVV10 in our DFT code relaxed, mostly from a learned potential's proposal. Each element's binding energies are tied to one measured line, so the functionals' agreement on their size shows little, and it's their changes between members that test them. The runs have a frozen core, and on our test molecules r²SCAN's 2p shifts of Al, Si, P and S were on average 6 to 7% larger than all-electron PySCF's, by up to 0.6 eV, and some metals' were off by as large a share or more. A small shift whose initial- and final-state parts nearly cancel can be off by a larger one. A member with unlike atoms of an element gives the sort that its note names. Unless the quantity names an element, that atom can be of another element from one member to the next, as the one that binds comes first. Outside metals each face has its own zero, its vacuum level, so a change of binding energy between faces includes that of their potentials, and spectra wouldn't show it as it stands. Members can differ in their site and coverage, and their own records have the known errors."], "members": [{"member": "GeH4", "note": "3d5/2 of Ge in GeH3, bonded to 3 H, and to N of the surface; counted from free GeH4's Ge bonded to 4 H; its sort is unchecked against measurements", "r²SCAN": -0.74, "HSE06": -0.69, "PBEsol": -0.81}, {"member": "AsH3", "note": "3d5/2 of As in AsH2, bonded to 2 H, and to 2 Al of the surface; counted from free AsH3's As bonded to 3 H; its sort is unchecked against measurements", "r²SCAN": -2.38, "HSE06": -2.35, "PBEsol": -2.31}, {"member": "HBr", "note": "3d5/2 of Br, bonded to Al of the surface; counted from free HBr's Br bonded to H; its sort is unchecked against measurements", "r²SCAN": -3.72, "HSE06": -3.76, "PBEsol": -3.65}], "agreement": {"margin": 0.1, "all methods": {"on_each_member's_sign": {"agree": 3, "disagree": 0}, "on_each_pair's_order": {"agree": 3, "disagree": 0}}, "HSE06 against r²SCAN": {"on_each_member's_sign": {"agree": 3, "disagree": 0}, "on_each_pair's_order": {"agree": 3, "disagree": 0}, "mean_difference": 0.0133, "mean_absolute_difference_as_percent_of_the_mean_size": 1.8, "mean_absolute_difference_in_changes_between_members_as_percent_of_their_mean_size": 3.0}, "PBEsol against r²SCAN": {"on_each_member's_sign": {"agree": 3, "disagree": 0}, "on_each_pair's_order": {"agree": 3, "disagree": 0}, "mean_difference": 0.0233, "mean_absolute_difference_as_percent_of_the_mean_size": 3.1, "mean_absolute_difference_in_changes_between_members_as_percent_of_their_mean_size": 4.7}}}, {"quantity": "shift from the substrate's own line, of a surface atom that the species has changed, in eV", "methods_and_checks": ["Plane-wave PAW DFT in VASP 6.6.1, as the difference of total energies with and without a core hole, corrected on a surface for the hole's periodic images. Each functional takes the same structure, which r²SCAN+rVV10 in our DFT code relaxed, mostly from a learned potential's proposal. Each element's binding energies are tied to one measured line, so the functionals' agreement on their size shows little, and it's their changes between members that test them. The runs have a frozen core, and on our test molecules r²SCAN's 2p shifts of Al, Si, P and S were on average 6 to 7% larger than all-electron PySCF's, by up to 0.6 eV, and some metals' were off by as large a share or more. A small shift whose initial- and final-state parts nearly cancel can be off by a larger one. A member with unlike atoms of an element gives the sort that its note names. Unless the quantity names an element, that atom can be of another element from one member to the next, as the one that binds comes first. Outside metals each face has its own zero, its vacuum level, so a change of binding energy between faces includes that of their potentials, and spectra wouldn't show it as it stands. Members can differ in their site and coverage, and their own records have the known errors."], "members": [{"member": "GeH4", "note": "1s of surface N bonded to 3 Al, and to Ge of the species; its sort is unchecked against measurements", "r²SCAN": 0.93, "HSE06": 0.96, "PBEsol": 0.89}, {"member": "AsH3", "note": "2p3/2 of surface Al bonded to 3 N, and to As of the species; its sort is unchecked against measurements", "r²SCAN": 0.21, "HSE06": 0.26, "PBEsol": 0.22}, {"member": "HBr", "note": "2p3/2 of surface Al bonded to 3 N, and to Br of the species; its sort is unchecked against measurements", "r²SCAN": 0.79, "HSE06": 0.81, "PBEsol": 0.73}], "agreement": {"margin": 0.1, "all methods": {"on_each_member's_sign": {"agree": 3, "disagree": 0}, "on_each_pair's_order": {"agree": 3, "disagree": 0}}, "HSE06 against r²SCAN": {"on_each_member's_sign": {"agree": 3, "disagree": 0}, "on_each_pair's_order": {"agree": 3, "disagree": 0}, "mean_difference": 0.0333, "mean_absolute_difference_as_percent_of_the_mean_size": 5.2, "mean_absolute_difference_in_changes_between_members_as_percent_of_their_mean_size": 4.2}, "PBEsol against r²SCAN": {"on_each_member's_sign": {"agree": 3, "disagree": 0}, "on_each_pair's_order": {"agree": 3, "disagree": 0}, "mean_difference": -0.03, "mean_absolute_difference_as_percent_of_the_mean_size": 5.7, "mean_absolute_difference_in_changes_between_members_as_percent_of_their_mean_size": 9.7}}}]}